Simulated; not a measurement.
{"formula": "GeTe", "space_group": "R3m", "property": "the elastic constants, and the bulk, shear and Young's moduli", "method": {"name": "small strains, starting from the crystal as relaxed in rev-vdW-DF2", "program": "VASP 6.6.1", "run_in": "rev-vdW-DF2", "as_run": ["These runs relaxed the crystal again, and strained it, with the PAW file Te_sv_GW, which has Te's 4s, 4p and 4d shells in the valence.", "VASP strained the relaxed crystal, in rev-vdW-DF2."], "by_quantity": ["bulk modulus: rev-vdW-DF2, Hill's mean"], "in_general": "The cell is strained slightly along each independent direction, its atoms are relaxed, and the elastic constants are read from the stresses, in the ground state's own method and magnetic order. The moduli are Hill's means for a dense polycrystal at 0 K. They say how a perfect crystal gives at first, and nothing of when it yields or breaks. Our DFT code, VASP or ABINIT gives the forces and stresses, and our own scripts fit the constants to them. Outside our DFT code they also relax the atoms, and they correct VASP's stress for its cutoff."}, "notes": ["VASP strained the relaxed crystal, in rev-vdW-DF2."], "caution": "Some of these results are doubtful; see the notes after them.", "structure": {"cell": {"a": 4.211, "c": 10.776}, "sites": [["Ge", "3a", 0, 0, 0], ["Te", "3a", 0, 0, 0.4708]], "relaxed_in": "rev-vdW-DF2", "starting_structure": "a calculated one from the Materials Project"}, "values": {"bulk_modulus_in_GPa": 36, "shear_modulus_in_GPa": 26, "Young's_modulus_in_GPa": 63}, "notes_on_the_results": {"notes": ["Elastic constants in GPa (atoms relaxed under strains of about 1%, x along a and y in the plane of a and b): C₁₁ = 91.4, C₁₂ = 17.3, C₁₃ = 21.2, C₃₃ = 41.0, C₄₄ = 30.6, C₁₄ = −18.2.", "A polycrystal, by Hill's mean: bulk modulus 35.8 GPa, shear modulus 26.0 GPa, Young's modulus 62.9 GPa, Poisson's ratio 0.21. The crystal is so anisotropic that the mean is only a rough guide, since Reuss's and Voigt's bounds put the shear modulus between 21.5 and 30.6 GPa.", "These runs relaxed the crystal again, and strained it, with the PAW file Te_sv_GW, which has Te's 4s, 4p and 4d shells in the valence. The structure given here is from a relaxation with those shells frozen, and its volume is 0.5% smaller than theirs."]}, "run_times": {"this_calculation": ["VASP, rev-vdW-DF2 single point for the elastic constants (2 atoms, 108 k-points, spin-polarised, light settings): 26 s on 16 vCPUs (AMD EPYC).", "VASP, rev-vdW-DF2 relaxation for the elastic constants, 2 runs (2 atoms, 4 steps): 83 s (108 k-points) and 1.8 min (7×7×7 k-mesh) on 16 vCPUs (AMD EPYC).", "The learned potential PET-OMat, finite-difference Hessian to precondition DFT's relaxation for the elastic constants, 6 runs (2 atoms): 12 to 16 s each on 4 vCPUs (AMD EPYC), summing to 82 s.", "VASP, rev-vdW-DF2 relaxation in a fixed cell for the elastic constants, 5 runs (2 atoms, 1,024 k-points): from 92 s (2 steps) to 4.4 min (3 steps) on 16 vCPUs (AMD EPYC), summing to 15 min.", "Together these used 5.1 vCPU-hours."]}}